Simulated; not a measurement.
{"material": "amorphous Hf₀.₇Al₀.₃O₁.₈₅ on GaAs", "family": "amorphous insulators on silicon, germanium and other cubic channels", "design": {"channel": "GaAs", "host": "Hf", "guest": "Al", "share": 0.3, "nitrogen": 0}, "what": "one cell of amorphous Hf₀.₇Al₀.₃O₁.₈₅", "formula": "Al12Hf28O74", "method": "Quenched from the melt with the learned potential PET-MAD, which also gave the vibrations, and relaxed with its cell in r²SCAN (our DFT code). The gap with vibrations is from one snapshot, so its difference from the gap at rest is noisy. A gap is at Γ. It passes over one filled level for every 20 anions, and up to as many empty ones that are spread over fewer than ten atoms. The optical permittivity is from r²SCAN in VASP.", "check_against_measurements": {"summary": "This method failed its check, against internal photoemission from one group on 12 channels and photoemission from seven groups on silicon. Between channels, a change in the insulator's conduction edge over the channel's valence edge was 0.68 eV off (root mean square), where 0.5 was allowed and predicting no change gives 0.70. A change of insulator was 0.69 eV off for electrons, against 0.64, and 0.87 for holes, against 0.92. Without silica, both were about twice as far off as predicting no change. Against internal photoemission, the conduction edges of insulators other than silica lay 0.5 eV too low on silicon, on average, and 0.5 eV too high on germanium. Barriers for holes were 0.7 eV too high on average, and Al₂O₃'s and HfO₂'s on silicon 0.9 to 2.3 eV too high. Nine of the alloy channels weren't compared, SiGe among them. The channel's gap, which the barrier for electrons subtracts, is unchecked, as are the density, the permittivity and the bonds.", "properties": {}}, "caveats": ["By our own rule, a cell is partly crystallised if its cations' strongest Bragg peak is over half a perfect crystal's. Glassy ones have 0.15 to 0.4 of it, and some lie between.", "The hybrid's gaps of these glasses can miss those of real films by about 2 eV either way. Silica's is 9.9 eV against a measured 8.9 (Afanas'ev and Stesmans, 2000)."], "quench_ps": 13.8, "partly_crystallised": false, "density_g_cm3": 7.593, "optical_permittivity_zz": 3.783, "gap_ev": {"r2scan": 4.61, "hse06": 5.711, "dielectric_dependent_pbe0": 6.606, "dielectric_dependent_pbe0_with_vibrations": 6.78}, "cations": {"Al": {"anions_around": 4.833, "median_bond_angstrom": 1.833}, "Hf": {"anions_around": 6.25, "median_bond_angstrom": 2.104}}, "largest_force_left_ev_angstrom": 0.024, "structure_from_learned_potential": {"lattice_angstrom": [[11.251, 0.0, 0.0], [0.0, 11.251, 0.0], [0.0, 0.0, 11.251]], "sites_fractional": [["O", 0.8889, 0.7325, 0.7417], ["O", 0.8011, 0.6511, 0.2578], ["O", 0.5413, 0.6886, 0.4479], ["O", 0.7745, 0.724, 0.9591], ["Hf", 0.4256, 0.987, 0.5782], ["Hf", 0.7316, 0.3502, 0.7419], ["Al", 0.8, 0.8886, 0.9655], ["Hf", 0.4096, 0.3771, 0.8143], ["O", 0.816, 0.0458, 0.0176], ["O", 0.4403, 0.5731, 0.6432], ["O", 0.176, 0.6656, 0.0597], ["Hf", 0.1708, 0.7864, 0.1897], ["O", 0.034, 0.1973, 0.1747], ["O", 0.922, 0.6191, 0.4786], ["O", 0.5617, 0.7908, 0.2532], ["Hf", 0.8457, 0.1165, 0.8579], ["Al", 0.934, 0.6927, 0.9003], ["O", 0.0835, 0.1962, 0.6086], ["O", 0.1377, 0.7607, 0.6189], ["Al", 0.0396, 0.5386, 0.138], ["O", 0.5576, 0.4491, 0.9018], ["Hf", 0.2083, 0.1311, 0.2238], ["O", 0.5596, 0.9471, 0.4651], ["Hf", 0.5286, 0.0915, 0.8444], ["O", 0.1205, 0.4417, 0.016], ["O", 0.0962, 0.833, 0.35], ["Hf", 0.4633, 0.9235, 0.1434], ["O", 0.9789, 0.4518, 0.6439], ["O", 0.9593, 0.8443, 0.9566], ["O", 0.755, 0.1645, 0.2139], ["O", 0.7079, 0.7815, 0.561], ["O", 0.3424, 0.7766, 0.2285], ["O", 0.4254, 0.9493, 0.7635], ["Hf", 0.8525, 0.4425, 0.4981], ["O", 0.3231, 0.8391, 0.5217], ["O", 0.0279, 0.0896, 0.9284], ["O", 0.0268, 0.6728, 0.2297], ["O", 0.5929, 0.0205, 0.2382], ["O", 0.1543, 0.0708, 0.394], ["Hf", 0.6816, 0.7161, 0.1398], ["Hf", 0.072, 0.2641, 0.9947], ["Hf", 0.6954, 0.0652, 0.3792], ["O", 0.882, 0.2453, 0.7396], ["Hf", 0.8988, 0.1717, 0.5636], ["O", 0.3026, 0.716, 0.8014], ["O", 0.353, 0.4612, 0.9892], ["O", 0.9567, 0.0299, 0.7107], ["O", 0.5325, 0.3117, 0.1648], ["Hf", 0.3013, 0.6677, 0.5951], ["O", 0.7641, 0.2951, 0.5675], ["Hf", 0.2725, 0.4325, 0.3694], ["Hf", 0.1188, 0.0891, 0.7589], ["Hf", 0.6552, 0.6026, 0.8921], ["O", 0.334, 0.3028, 0.6586], ["O", 0.1546, 0.456, 0.2337], ["O", 0.2486, 0.4604, 0.7886], ["O", 0.532, 0.1146, 0.6561], ["Hf", 0.0115, 0.6348, 0.646], ["Al", 0.4795, 0.2742, 0.3038], ["O", 0.0647, 0.6278, 0.8247], ["Hf", 0.4453, 0.647, 0.2996], ["Hf", 0.5198, 0.4644, 0.0879], ["O", 0.8973, 0.296, 0.9719], ["Al", 0.077, 0.9455, 0.9752], ["O", 0.8721, 0.1177, 0.3912], ["O", 0.1863, 0.9427, 0.859], ["O", 0.9588, 0.312, 0.4391], ["Hf", 0.1405, 0.9001, 0.506], ["O", 0.7053, 0.8833, 0.0941], ["O", 0.1971, 0.3251, 0.4839], ["O", 0.5514, 0.6553, 0.0303], ["Hf", 0.4845, 0.2645, 0.5595], ["Al", 0.6889, 0.055, 0.1143], ["O", 0.2333, 0.2507, 0.0798], ["O", 0.4162, 0.2152, 0.8765], ["Al", 0.2547, 0.4098, 0.1092], ["O", 0.3166, 0.2614, 0.2888], ["O", 0.7917, 0.4819, 0.8527], ["O", 0.957, 0.8614, 0.5245], ["O", 0.367, 0.134, 0.4949], ["Hf", 0.2194, 0.5926, 0.9042], ["Al", 0.6336, 0.8169, 0.4148], ["Hf", 0.9207, 0.756, 0.3618], ["Al", 0.7633, 0.4989, 0.2272], ["Al", 0.2107, 0.1644, 0.5076], ["Hf", 0.1517, 0.3731, 0.6597], ["O", 0.5603, 0.0429, 0.0143], ["O", 0.5555, 0.3547, 0.6967], ["O", 0.9407, 0.5802, 0.0133], ["O", 0.7682, 0.0397, 0.5679], ["Al", 0.8545, 0.446, 0.0018], ["O", 0.5943, 0.5573, 0.2366], ["O", 0.717, 0.4932, 0.0724], ["Hf", 0.6041, 0.6319, 0.6085], ["O", 0.6819, 0.1961, 0.8412], ["O", 0.7727, 0.8702, 0.3525], ["O", 0.2206, 0.0251, 0.6205], ["O", 0.1309, 0.9452, 0.1194], ["O", 0.603, 0.7029, 0.7661], ["Al", 0.3282, 0.8636, 0.8557], ["O", 0.5781, 0.2, 0.4063], ["O", 0.7648, 0.949, 0.8187], ["O", 0.1732, 0.5429, 0.5888], ["O", 0.3436, 0.0269, 0.2074], ["Hf", 0.8952, 0.2575, 0.2718], ["O", 0.3728, 0.4966, 0.2074], ["O", 0.7684, 0.4024, 0.3454], ["Hf", 0.8233, 0.8873, 0.6494], ["O", 0.7276, 0.5084, 0.6202], ["O", 0.3144, 0.6041, 0.418], ["O", 0.4467, 0.384, 0.4211], ["O", 0.1362, 0.2578, 0.8207], ["O", 0.3828, 0.8694, 0.9983], ["O", 0.9108, 0.4313, 0.1724]]}, "structure_after_r2scan": {"lattice_angstrom": [[11.268, -0.013, 0.005], [-0.013, 11.126, -0.024], [0.005, -0.024, 11.349]], "sites_fractional": [["O", 0.8887, 0.7329, 0.7412], ["O", 0.8008, 0.6499, 0.2611], ["O", 0.5444, 0.6848, 0.4472], ["O", 0.7734, 0.7254, 0.9582], ["Hf", 0.4264, 0.9881, 0.579], ["Hf", 0.7338, 0.3521, 0.7391], ["Al", 0.8001, 0.8903, 0.9661], ["Hf", 0.4097, 0.3769, 0.8144], ["O", 0.8126, 0.0503, 0.0146], ["O", 0.4403, 0.575, 0.6428], ["O", 0.1724, 0.6655, 0.0603], ["Hf", 0.1709, 0.7872, 0.1902], ["O", 0.0329, 0.196, 0.1743], ["O", 0.9248, 0.6207, 0.4785], ["O", 0.5623, 0.7902, 0.254], ["Hf", 0.8456, 0.1186, 0.8572], ["Al", 0.932, 0.6926, 0.8984], ["O", 0.0839, 0.1955, 0.6092], ["O", 0.1376, 0.7621, 0.6196], ["Al", 0.0389, 0.5409, 0.1349], ["O", 0.5552, 0.4501, 0.9038], ["Hf", 0.206, 0.1303, 0.2245], ["O", 0.5587, 0.9468, 0.4647], ["Hf", 0.532, 0.0897, 0.8434], ["O", 0.12, 0.442, 0.0158], ["O", 0.0996, 0.8313, 0.3516], ["Hf", 0.4603, 0.9213, 0.1434], ["O", 0.9781, 0.4513, 0.6423], ["O", 0.9587, 0.8454, 0.9547], ["O", 0.7562, 0.162, 0.2145], ["O", 0.7078, 0.7822, 0.5613], ["O", 0.3425, 0.7729, 0.2276], ["O", 0.4264, 0.9485, 0.7638], ["Hf", 0.855, 0.4433, 0.4958], ["O", 0.3242, 0.839, 0.5218], ["O", 0.0279, 0.089, 0.9276], ["O", 0.0247, 0.6748, 0.2285], ["O", 0.589, 0.0221, 0.2359], ["O", 0.1549, 0.0722, 0.3947], ["Hf", 0.6839, 0.7166, 0.1428], ["Hf", 0.0719, 0.2632, 0.9954], ["Hf", 0.6944, 0.064, 0.3769], ["O", 0.8824, 0.2464, 0.7381], ["Hf", 0.8991, 0.1709, 0.5632], ["O", 0.3018, 0.7156, 0.8017], ["O", 0.3519, 0.4613, 0.99], ["O", 0.9562, 0.029, 0.7109], ["O", 0.5322, 0.3084, 0.166], ["Hf", 0.3011, 0.6679, 0.5948], ["O", 0.766, 0.2959, 0.5661], ["Hf", 0.2705, 0.431, 0.3683], ["Hf", 0.1184, 0.0882, 0.7589], ["Hf", 0.6518, 0.6051, 0.8939], ["O", 0.3345, 0.3027, 0.659], ["O", 0.1541, 0.4574, 0.2322], ["O", 0.2484, 0.4603, 0.79], ["O", 0.5325, 0.1166, 0.656], ["Hf", 0.012, 0.6354, 0.647], ["Al", 0.4793, 0.2726, 0.305], ["O", 0.0636, 0.6278, 0.8245], ["Hf", 0.4465, 0.6448, 0.3009], ["Hf", 0.5192, 0.4616, 0.0884], ["O", 0.8981, 0.2964, 0.9691], ["Al", 0.0779, 0.945, 0.9746], ["O", 0.8706, 0.1173, 0.3916], ["O", 0.1873, 0.9428, 0.8597], ["O", 0.9613, 0.3122, 0.4377], ["Hf", 0.1411, 0.9006, 0.506], ["O", 0.7151, 0.8847, 0.1005], ["O", 0.1982, 0.3254, 0.4857], ["O", 0.5526, 0.6566, 0.0348], ["Hf", 0.4852, 0.2674, 0.5597], ["Al", 0.6878, 0.0543, 0.1143], ["O", 0.2322, 0.2503, 0.0814], ["O", 0.4186, 0.2135, 0.8752], ["Al", 0.2537, 0.4113, 0.1089], ["O", 0.3167, 0.2599, 0.2895], ["O", 0.7892, 0.4839, 0.8535], ["O", 0.9577, 0.8645, 0.5239], ["O", 0.3683, 0.1344, 0.4944], ["Hf", 0.2174, 0.593, 0.9043], ["Al", 0.6337, 0.8155, 0.4165], ["Hf", 0.9217, 0.7574, 0.3624], ["Al", 0.7619, 0.4967, 0.227], ["Al", 0.2122, 0.1642, 0.5091], ["Hf", 0.152, 0.3729, 0.6608], ["O", 0.5616, 0.0371, 0.0118], ["O", 0.5563, 0.3587, 0.6964], ["O", 0.9397, 0.5813, 0.0119], ["O", 0.7682, 0.0401, 0.5685], ["Al", 0.8534, 0.4465, 0.0013], ["O", 0.5955, 0.5539, 0.2369], ["O", 0.7165, 0.4917, 0.0731], ["Hf", 0.6051, 0.6321, 0.6089], ["O", 0.6823, 0.1984, 0.8388], ["O", 0.7711, 0.8707, 0.3541], ["O", 0.2222, 0.0267, 0.6205], ["O", 0.1282, 0.9457, 0.119], ["O", 0.6034, 0.7029, 0.766], ["Al", 0.3288, 0.864, 0.8559], ["O", 0.5784, 0.2008, 0.4073], ["O", 0.7635, 0.9487, 0.8186], ["O", 0.1729, 0.5429, 0.5916], ["O", 0.3389, 0.0231, 0.2059], ["Hf", 0.896, 0.2566, 0.2728], ["O", 0.3728, 0.4955, 0.2065], ["O", 0.771, 0.4003, 0.3445], ["Hf", 0.8235, 0.8885, 0.6502], ["O", 0.7299, 0.5103, 0.6177], ["O", 0.3147, 0.6028, 0.4188], ["O", 0.4458, 0.3853, 0.4195], ["O", 0.1359, 0.2574, 0.8215], ["O", 0.38, 0.8674, 0.9985], ["O", 0.91, 0.4309, 0.1701]]}, "run_times": ["r²SCAN and HSE06 on the channel's crystal in our DFT code (8 atoms): 46 s on 16 vCPUs (Intel Xeon).", "melt, quench and vibrations of the glass with PET-MAD, 6 runs (114 atoms): 2,317 to 2,909 s each on 4 vCPUs (AMD EPYC).", "r²SCAN relaxation of the glass in our DFT code, 6 runs (114 atoms): 196 to 564 s each on 16 vCPUs (AMD EPYC, Intel Xeon).", "levels of the glass in our DFT code, once with HSE06 and twice with dielectric-dependent PBE0, 6 runs (114 atoms): 466 to 752 s each on 16 vCPUs (AMD EPYC).", "melt and quench of the insulator on the channel with PET-MAD, 10 runs (234 atoms): 671 to 1,952 s each on 16 vCPUs (AMD EPYC, Intel Xeon).", "r²SCAN relaxation of the stack in our DFT code, 10 runs (234 atoms): 262 to 529 s each on 16 vCPUs (AMD EPYC, Intel Xeon)."]}